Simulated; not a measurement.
{"formula": "Mg4Ta2O9", "space_group": "P-3c1", "property": "the optical frequencies, with the atoms that move in each", "method": {"name": "lattice dynamics at Γ, starting from the crystal as relaxed in HSEsol", "program": "our DFT code", "run_in": "HSEsol", "as_run": ["Our DFT code calculated the vibrations at Γ by perturbation theory in HSEsol, for the relaxed crystal."], "in_general": "The harmonic frequencies at the zone centre of the primitive cell are calculated in the ground state's own method and magnetic order, for a metal or an insulator. They leave out the longitudinal shift, anharmonicity and the rest of the zone, so they can't show that a crystal is stable. Against 15 or more crystals' measurements, r²SCAN's and HSE06's highest frequency was typically 2 or 3% off, more if soft. Our DFT code gives the force constants, or VASP the forces on displaced atoms, from which our own scripts take them. The scripts impose the crystal's symmetry and the acoustic sum rule, and find the modes."}, "notes": ["Our DFT code calculated the vibrations at Γ by perturbation theory in HSEsol, for the relaxed crystal."], "values": {"lowest_optical_vibration_at_Γ_in_cm⁻¹": 79, "highest_vibration_at_Γ_without_the_longitudinal_shift_in_cm⁻¹": 840}, "structure": {"cell": {"a": 5.125, "c": 13.921}, "sites": [["Mg", "4d", "1/3", "2/3", 0.0163], ["Mg", "4d", "1/3", "2/3", 0.3093], ["Ta", "4c", 0, 0, 0.1426], ["O", "6f", 0.2874, 0, 0.25], ["O", "12g", 0.0291, 0.347, 0.9153]], "relaxed_in": "HSEsol", "starting_structure": "a measured one from the Crystallography Open Database"}, "notes_on_the_results": {"notes": ["Optical vibrations at Γ in cm⁻¹, each with the element that has the largest share of its kinetic energy: 79 (×2, 70% Ta), 83 (×2, 66% Ta), 121 (×2, 88% Ta), 122 (85% Ta), 195 (63% Ta), 199 (59% Mg), 204 (57% Ta), 217 (60% Mg), 223 (×2, 53% O), 225 (89% Mg), 241 (×2, 46% Mg), 255 (58% Mg), 259 (×2, 90% O), 268 (×2, 86% O), 281 (85% Mg), 297 (75% O), 304 (×2, 57% O), 311 (×2, 49% O), 312 (×2, 59% Mg), 328 (83% Mg), 328 (×2, 53% Mg), 332 (×2, 56% O), 338 (67% Mg), 343 (×2, 54% O), 360 (70% Mg), 367 (87% O), 367 (×2, 77% Mg), 368 (×2, 83% Mg), 382 (84% O), 386 (×2, 66% Mg), 393 (×2, 83% O), 396 (97% O), 399 (80% O), 407 (×2, 57% O), 418 (84% O), 422 (×2, 77% O), 425 (×2, 70% O), 437 (×2, 80% O), 443 (98% O), 465 (94% O), 479 (97% O), 494 (×2, 96% O), 496 (×2, 96% O), 522 (66% O), 591 (×2, 96% O), 592 (×2, 97% O), 629 (80% O), 638 (×2, 94% O), 641 (×2, 93% O), 653 (97% O), 658 (94% O), 689 (×2, 95% O), 690 (×2, 94% O), 719 (86% O), 788 (99% O), 834 (94% O), 836 (96% O), 840 (97% O). In a polar crystal these are the transverse frequencies.", "Each element's frequency in cm⁻¹, if one of its atoms moved in every primitive cell, all in step, with the other atoms held, as a root mean square over sites and directions: Mg 339, Ta 238 and O 506. The root mean square of all the frequencies at Γ, with the three acoustic ones as zero, is 438 cm⁻¹."]}, "run_times": {"this_calculation": ["Our DFT code, HSEsol DFPT Γ-point phonons with their ground state (30 atoms, 36 k-points): 22 min on 32 vCPUs (AMD EPYC)."]}}